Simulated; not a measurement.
{"formula": "CdGeAs2", "space_group": "I-42d", "property": "the elastic constants, and the bulk, shear and Young's moduli", "method": {"name": "small strains, starting from the crystal as relaxed in r²SCAN+rVV10", "program": "our DFT code", "run_in": "r²SCAN+rVV10", "as_run": ["Our DFT code strained the relaxed crystal, in r²SCAN+rVV10."], "in_general": "The cell is strained slightly along each independent direction, its atoms are relaxed, and the elastic constants are read from the stresses, in the ground state's own method and magnetic order. The moduli are Hill's means for a dense polycrystal at 0 K. They say how a perfect crystal gives at first, and nothing of when it yields or breaks. Our DFT code, VASP or ABINIT gives the forces and stresses, and our own scripts fit the constants to them. Outside our DFT code they also relax the atoms, and they correct VASP's stress for its cutoff."}, "notes": ["Our DFT code strained the relaxed crystal, in r²SCAN+rVV10."], "structure": {"cell": {"a": 5.956, "c": 11.243}, "sites": [["Cd", "4a", 0, 0, 0], ["Ge", "4b", 0, 0, 0.5], ["As", "8d", 0.2784, 0.25, 0.125]], "relaxed_in": "r²SCAN+rVV10", "starting_structure": "a calculated one from the Materials Project"}, "values": {"bulk_modulus_in_GPa": 64, "shear_modulus_in_GPa": 31, "Young's_modulus_in_GPa": 80}, "notes_on_the_results": {"notes": ["Elastic constants in GPa (atoms relaxed under strains of about 1%, x along a and y in the plane of a and b): C₁₁ = 94.8, C₁₂ = 49.2, C₁₃ = 51.6, C₃₃ = 83.3, C₄₄ = 42.4, C₆₆ = 39.9.", "A polycrystal, by Hill's mean: bulk modulus 64.1 GPa, shear modulus 30.9 GPa, Young's modulus 79.8 GPa, Poisson's ratio 0.29."]}, "run_times": {"this_calculation": ["Our DFT code, r²SCAN+rVV10 relaxation in a fixed cell for the elastic constants, 4 runs (8 atoms, 12×12×12 k-mesh): from 95 s to 5.5 min (both of those: 4 steps) on 16 vCPUs, summing to 12 min."]}}